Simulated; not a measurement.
{"formula": "ScIr2Ga2", "space_group": "P4/mbm", "property": "optical response and colour of a metal", "method": {"name": "r²SCAN", "program": "dft", "known_error": "In our tests on 21 metals, its reflectance near 633 nm missed the measured one by 4 percentage points in the median, but by 19 to 28 in copper, TiN and AuAl₂, and in an earlier test by 38 in VN."}, "notes": ["The spectrum is that of independent particles, without local fields or spin–orbit coupling. The free electrons' damping isn't calculated, but taken as 0.1 eV. The transitions between bands are smeared by 0.1 eV, and their lifetimes, which would smooth peaks and dips, are left out.", "A reflectance is a flat surface's at normal incidence, and the colour is that of its mirror reflection in daylight. They and ε are means over polarisations. The film is free-standing and has that mean ε, and the sunlight is AM1.5G. The sphere is far smaller than the wavelength, and a value for a range is a mean over photon energy.", "These are the figures of the magnetic order that is given, and can change much with that order. The plasma energy and colour can be far off if the moments are false.", "The lowest plasmon is taken as the first energy at which ε₁ rises through zero with an ε₂ under 2, or under 5 if that zero is sharp. The strongest peak of energy loss can lie far higher. Over 8 eV ε₁ often grazes zero, so the plasmon can be many eV wide, and another zero could have counted. Its energy hasn't been tested against measurement."], "caution": "The crystal's structure or ground state is in some doubt; see the notes after the results.", "structure": {"cell": {"a": 7.342, "c": 2.857}, "sites": [["Sc", "2a", 0, 0, 0], ["Ir", "4h", 0.1736, 0.6736, 0.5], ["Ga", "4g", 0.375, 0.875, 0]], "relaxed_in": "r²SCAN", "starting_structure": "a calculated one from the Alexandria database"}, "values": {"unscreened_plasma_energy_of_free_electrons_eV": 5.08, "least_unscreened_plasma_energy_over_polarisations_eV": 4.91, "polarisation_of_plasmon_and_onset": "none, as they are those of the mean ε", "lowest_plasmon_eV": 19.49, "interband_onset_eV": null, "reflectance_percent": {"450 nm": 48, "550 nm": 46, "633 nm": 51, "650 nm": 53}, "permittivity_at_633_nm": {"ε1": -2.4, "ε2": 14}, "interband_ε2": {"0.5 eV": 61, "0.75 eV": 42, "1 eV": 26, "1.25 eV": 20, "1.5 eV": 21, "2 eV": 13, "3 eV": 9.2, "5 eV": 10}, "plasmonic_quality_−ε1/ε2_at_633_nm": 0.18, "colour_CIELAB": {"L*": 74, "a*": 3, "b*": -1, "C*": 3}, "sunlight_absorbed_by_an_opaque_piece_percent": 42, "daylight_through_a_10_nm_film_percent": 31, "width_of_hyperbolic_range_eV": 0.0, "absorption_of_a_small_sphere_in_water_um2_per_um3": {"400 to 700 nm": 17, "700 to 1350 nm": 6.6}, "mean_interband_ε2_from_800_to_2500_nm": 31}, "ground_state": {"method": "r²SCAN", "program": "dft", "energy_above_hull_meV_per_atom": 106, "magnetic_order": "ferromagnetic", "kind_of_order_is_decided_in_this_method": false}, "notes_on_the_results": {"notes": ["The free electrons' plasma energy is 5.08 eV (4.9 across c and 5.4 along c). The mean ε₁ first rises through zero at 2.10 eV, but with an ε₂ of 13 that is too damped to count as a plasmon. The lowest zero that is sharp, or has little loss, is the plasmon at 19.49 eV.", "Up to 8 eV, the mean ε₂ of the transitions between bands has a local peak of 13 at 5.4 eV. It is already over 1 at 0.3 eV, the lowest energy that is looked at, so no onset is given. A clear window, in which it stays under 1 just above the plasmon, is looked for only where the plasmon lies under 5 eV.", "At 633 nm, by axis, ε is −4.7 + 14i across c and 2.0 + 12i along c. Depending on the polarisation, it reflects 56% across c and 42% along c, a contrast of 14 points.", "Between 0.5 and 5 eV, a small sphere of it in water absorbs with its most prominent peak at 3.92 eV, where its cross-section for each volume is 36 μm² per μm³ and ε is 0.35 + 7.2i for the polarisation that absorbs most. The sphere's plasmon needs ε₁ near −3.5 and a small ε₂.", "From 2.41 eV to 3.46 eV, ε₁ is negative for one polarisation and positive for another, and that is the widest of several such stretches. But to count as hyperbolic it has to be larger in size than ε₂ in both, and no such range is 0.05 eV wide. Within that stretch it comes nearest at 2.92 eV, where ε is −5.0 + 11i across c and 6.0 + 6.9i along c.", "The remaining notes are on the crystal's structure and ground state.", "The magnetic order is undecided, since the lowest states are too close to rank with confidence. DFT often gives a metal weak moments that the real one lacks, so this one's may not be real."]}, "run_times": {"this_property": ["r²SCAN single point with independent-particle optics (10 atoms, 576 k-points, 144-point k-mesh for the optics, 153 bands, k·p interpolation between the k-points, spin-polarised): 3.4 min on 4 vCPUs (Intel Xeon)."]}}